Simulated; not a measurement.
{"formula": "NaI", "space_group": "Fm-3m", "property": "the optical frequencies, with the atoms that move in each", "method": {"name": "lattice dynamics at Γ, starting from the crystal as relaxed in r²SCAN0", "program": "our DFT code", "run_in": "r²SCAN0", "as_run": ["Our DFT code calculated the vibrations at Γ by perturbation theory in r²SCAN0, for the relaxed crystal."], "in_general": "The harmonic frequencies at the zone centre of the primitive cell are calculated in the ground state's own method and magnetic order, for a metal or an insulator. They leave out the longitudinal shift, anharmonicity and the rest of the zone, so they can't show that a crystal is stable. Against 15 or more crystals' measurements, r²SCAN's and HSE06's highest frequency was typically 2 or 3% off, more if soft. Our DFT code gives the force constants, or VASP the forces on displaced atoms, from which our own scripts take them. The scripts impose the crystal's symmetry and the acoustic sum rule, and find the modes."}, "notes": ["Our DFT code calculated the vibrations at Γ by perturbation theory in r²SCAN0, for the relaxed crystal."], "values": {"lowest_optical_vibration_at_Γ_in_cm⁻¹": 115, "highest_vibration_at_Γ_without_the_longitudinal_shift_in_cm⁻¹": 115}, "structure": {"cell": {"a": 6.454}, "sites": [["Na", "4a", 0, 0, 0], ["I", "4b", 0.5, 0.5, 0.5]], "relaxed_in": "r²SCAN0", "starting_structure": "a measured one from the Crystallography Open Database"}, "notes_on_the_results": {"notes": ["Optical vibrations at Γ in cm⁻¹: 115 (×3). Its kinetic energy is 85% Na and 15% I. In a polar crystal these are the transverse frequencies.", "Each element's frequency in cm⁻¹, if one of its atoms moved in every primitive cell, all in step, with the other atoms held, as a root mean square over sites and directions: Na 106 and I 45. The root mean square of all the frequencies at Γ, with the three acoustic ones as zero, is 81 cm⁻¹."]}, "run_times": {"this_calculation": ["Our DFT code, r²SCAN0 DFPT Γ-point phonons with their ground state (2 atoms, 5×5×5 k-mesh): 22 s on 16 vCPUs (Intel Xeon)."]}}